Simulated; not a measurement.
{"formula": "LaMgPt4Ga2", "space_group": "R-3m", "property": "Bader charges", "method": {"name": "r²SCAN, with Bader's analysis of the density", "program": "our DFT code", "known_error": "In our tests on over 100 crystals, our DFT code's and VASP's mean charges of an element differed by 0.01 e in the median, and by about 0.3 e at most, in perchlorates, where our DFT code's match a calculation with all the electrons."}, "notes": ["Sites are numbered by element in the order of the structure's list, and are given only where an element's atoms differ by 0.05 e or more.", "A Bader charge is not an oxidation state: in a salt it's usually smaller, and in an alloy it also counts how the atoms share the space.", "Our own script averages the atoms' charges, and gives any maximum of the density on a bond between two like atoms of a non-metal or metalloid to those atoms.", "Electrons between the atoms, as in an electride, count as an atom's unless the density has a maximum there.", "The values leave out spin–orbit coupling."], "structure": {"cell": {"a": 4.311, "c": 26.73}, "sites": [["La", "3a", 0, 0, 0], ["Mg", "3b", 0, 0, 0.5], ["Pt", "6c", 0, 0, 0.1334], ["Pt", "6c", 0, 0, 0.4041], ["Ga", "6c", 0, 0, 0.2382]], "relaxed_in": "r²SCAN", "starting_structure": "a calculated one from the Alexandria database"}, "values": {"mean_charges_e": {"La": 1.67, "Mg": 1.63, "Pt": -1.17, "Ga": 0.69}, "charges_of_unlike_sites_e": {"Pt1": -1.04, "Pt2": -1.31}, "mean_basin_volumes_Å3": {"La": 21.3, "Mg": 4.7, "Pt": 23.0, "Ga": 12.7}}, "ground_state": {"method": "r²SCAN", "program": "our DFT code", "energy_above_hull_meV_per_atom": 66, "magnetic_order": "none"}, "run_times": {"this_property": ["Our DFT code, r²SCAN single point with Bader charges (8 atoms, 722 k-points): 27 s on 4 vCPUs (AMD EPYC)."]}}